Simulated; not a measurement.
{"formula": "SrLaPd4", "space_group": "F-43m", "property": "surface energy and work function", "of": {"face": "(1 1 0)", "terminations": ["SrLaPd2, with 2 Pd at 1.39 Å beneath it as cut", "2 Pd, with SrLaPd2 at 1.39 Å beneath it as cut"]}, "method": {"name": "r²SCAN on a slab", "program": "dft", "known_error": "In our r²SCAN tests, work functions were 0.2 eV too low on average and up to 0.7 (37 faces of 16 crystals), and five elements' mean surface energies within 21% of measurement; compounds' are untested."}, "notes": ["The surface stress is rough: in our test on one face of a metal, it went from 0.8 to 1.9 N/m with the mesh and the thickness.", "The cut breaks 16.1 La–Pd (3.25 Å), 16.1 Sr–Pd (3.25 Å), 13.8 Pd–Pd (2.77 Å) and 4.6 Sr–La (3.39 Å) bonds per nm², for the two new faces together.", "The slab's two sides differ, so its energy and stress are their means, and any pair of numbers is in the order of the terminations.", "The slab is bare and stoichiometric. A learned potential (PET-OMat) chose its cut and starting positions, from which r²SCAN relaxed it, with its middle held. A reconstruction may have been missed, and no other thickness was tried."], "caution": "Some of these results are doubtful; see the notes after them.", "values": {"mean_surface_energy_J_per_m2": 1.15, "work_function_eV": [2.64, 3.3], "mean_tensile_surface_stress_averaged_over_directions_N_per_m": 1.1, "outer_atoms_move_out_from_slab_middle_A": [{"La": -0.22, "Sr": 0.72, "Pd": -0.34}, {"Pd": -0.28}]}, "structure": {"cell": {"a": 7.838}, "sites": [["Sr", "4a", 0, 0, 0], ["La", "4c", 0.25, 0.25, 0.25], ["Pd", "16e", 0.625, 0.625, 0.625]], "relaxed_in": "r²SCAN", "starting_structure": "a calculated one from the Alexandria database", "slab": {"atoms": 30, "thickness_A": 13.9, "surface_cell": {"a": 5.54, "b": 7.84, "gamma": 90.0}}}, "ground_state": {"method": "r²SCAN", "program": "dft", "energy_above_hull_meV_per_atom": 24, "magnetic_order": "none"}, "notes_on_the_results": {"notes": ["Relaxing moves Sr atoms by up to 1.6 Å, so the values are of a face that has rearranged, and may no longer end as it was cut.", "Another cut of this face, which the learned potential puts about as low or lower, wasn't calculated to the end or failed a check."]}, "run_times": {"this_property": ["The learned potential PET-OMat, first guess at the structure, which DFT may not use (6 atoms): 7 s on 4 vCPUs (AMD EPYC).", "The learned potential PET-OMat, screening and relaxations of candidate slabs, 3 runs (at most 112 atoms): from 30 s (1 face) to 1.9 min (7 faces) on 16 vCPUs (Intel Xeon), summing to 3.1 min.", "r²SCAN relaxation in a fixed cell, 5 runs (cell with vacuum): from 27 s (18 atoms, 49 k-points, 4 steps) to 81 s (30 atoms, 35 k-points, 8 steps) on 16 vCPUs, summing to 5.1 min.", "r²SCAN single point, 7 runs: from 25 s (18 atoms, 100 k-points, cell with vacuum) to 2.7 min (12 atoms, 900 k-points) on 16 vCPUs, summing to 9.7 min.", "r²SCAN single point, 2 runs (6 atoms): 45 s (1,500 k-points) and 85 s (1,680 k-points) on 4 vCPUs (AMD EPYC).", "Together these used 4.9 vCPU-hours.", "These runs were for 5 cuts of its faces together."]}}